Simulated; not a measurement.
{"formula": "Ca2Ni3ZnAs4", "space_group": "P-4m2", "property": "orbital make-up of the electronic states", "method": {"name": "r²SCAN, with Löwdin's projections of the states", "program": "our DFT code", "known_error": "In our tests on 61 crystals, our DFT code and VASP agreed within 0.05 eV on a centre and 1 point on a share nine times in ten, but another choice of orbitals often changes a share by 10 to 60% of itself, and typically moves a centre by 0.1 eV, or by 0.3 for an early metal's d and 0.7 for a metal's p."}, "notes": ["Our DFT code projects the states on free atoms' orbitals, made orthogonal by Löwdin's method, and our own script averages over energy, so counts and shares are approximate.", "A shell's centre is the mean energy of the middle 80% of its filled states, over all its element's atoms, and its marks are the means around their 10% and 90% points. Its count includes its share of the bonds, so a formally empty shell has one too.", "In our tests against measurement (in arXiv:1505.05245 and arXiv:2007.11150), r²SCAN put the d states of Zn and Cd 1.6 to 3.2 eV too high.", "Energies are from the Fermi level, and states are counted down to −12 eV, or −17 for Zn 3d, As 4s and As 4p. A shell may have gaps between its marks, so its centre is a mean and needn't be a level. Weight in a distant band can pull a mark far out, and the centre too.", "Densities of states are of both spins, and are converged to about 5%, except beside narrow peaks and in dips. Those at the Fermi level are averaged over about 0.1 eV, so beside a steep edge they take in its tail.", "The rest of the states lies in shells that aren't named, such as most elements' outer s, or in no orbital, as between the atoms. Most metals' empty p shells aren't projected on, so their neighbours' counts and shares take in part of that weight.", "The empty d shell of Ca is projected on for the shares, and not for the counts.", "The d shell of Ca is wide enough to take in part of the neighbours' states, so its weight at the Fermi level can be too high."], "values": {"filled_shells": {"Ni 3d": {"electrons_per_atom": 8.9, "centre_eV": -2.06, "lower_mark_eV": -3.9, "upper_mark_eV": -0.8}, "Zn 3d": {"electrons_per_atom": 10.0, "centre_eV": -8.02, "lower_mark_eV": -8.1, "upper_mark_eV": -7.8}, "As 4s": {"electrons_per_atom": 1.7, "centre_eV": -11.73, "lower_mark_eV": -13.4, "upper_mark_eV": -6.2}, "As 4p": {"electrons_per_atom": 4.1, "centre_eV": -4.07, "lower_mark_eV": -6.7, "upper_mark_eV": -1.1}}, "states_at_the_fermi_level_per_eV_per_atom": 0.31, "mean_states_per_eV_per_atom_in_ranges_from_the_fermi_level": {"−1.5 to 0 eV": 0.78, "−0.3 to 0 eV": 0.34, "0 to 0.3 eV": 0.37, "0 to 1.5 eV": 0.25}, "shares_at_the_fermi_level_percent": {"Ni 3d": 48, "As 4p": 34, "Ca 3d": 8, "As 4s": 3, "the rest": 7}, "states_at_the_fermi_level_per_eV_per_atom_of_its_element": {"Ca 3d": 0.13, "Ni 3d": 0.5, "Zn 3d": 0.011, "As 4s": 0.022, "As 4p": 0.27}}, "structure": {"cell": {"a": 4.137, "c": 9.841}, "sites": [["Ca", "2g", 0, 0.5, 0.2587], ["Ni", "1a", 0, 0, 0], ["Ni", "2g", 0, 0.5, 0.6173], ["Zn", "1b", 0.5, 0.5, 0], ["As", "1c", 0.5, 0.5, 0.5], ["As", "1d", 0, 0, 0.5], ["As", "2g", 0, 0.5, 0.8562]], "relaxed_in": "r²SCAN", "starting_structure": "a calculated one from the Alexandria database"}, "ground_state": {"method": "r²SCAN", "program": "our DFT code", "energy_above_hull_meV_per_atom": 52, "magnetic_order": "none"}, "notes_on_the_results": {"notes": ["Within 1.5 eV of the Fermi level the density of states, per eV and atom and averaged over about 0.1 eV, is highest (1.36) at the lower end of that range. Within 1.5 eV of the Fermi level it is lowest (0.13) at the upper end of that range."]}, "run_times": {"this_property": ["Our DFT code, r²SCAN single point with density of states, 2 runs (10 atoms, 324 k-points, 1,792-point k-mesh for the density of states): 32 to 40 s each on 16 vCPUs (AMD EPYC).", "Of these, the runs added for the analysis of the shells (methods run: r²SCAN) used 8.5 vCPU-minutes.", "Of these, the runs added for the analysis of the Fermi level (methods run: r²SCAN) used 11 vCPU-minutes.", "A calculation may also rest on runs that weren't added for it."]}}